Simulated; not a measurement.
{"formula": "Nb2WMo2", "space_group": "Cmcm", "property": "plasma frequency and Fermi velocity", "method": {"name": "r²SCAN", "program": "The DFT code and BoltzTraP2 26.3.1", "known_error": "In our tests on 28 metals, its plasma frequencies missed the measured ones by 13% in the median and were mostly too high, most of all in the magnets Fe and FeSn, at 1.7 and 2.6 times the measured."}, "notes": ["BoltzTraP2 interpolated the bands from 1480 irreducible k-points. The sums over the Fermi surface are at 300 K, without spin–orbit coupling. The plasma frequency is Drude's, unscreened. All electrons are taken to have one mean free path λ, which isn't calculated. Correlations that make electrons heavier are left out."], "structure": {"cell": {"a": 3.206, "b": 22.651, "c": 4.552}, "sites": [["Nb", "4c", 0, 0.05, 0.25], ["Nb", "4c", 0, 0.8496, 0.25], ["W", "4c", 0, 0.6531, 0.25], ["Mo", "4c", 0, 0.2487, 0.25], ["Mo", "4c", 0, 0.449, 0.25]], "relaxed_in": "r²SCAN", "starting_structure": "a calculated one from the Alexandria database"}, "values": {"plasma_frequency_eV": 7.0, "rms_fermi_velocity_1e5_m_per_s": 7.76, "resistivity_times_mean_free_path_1e-16_ohm_m2": 8.32, "lowest_plasma_frequency_eV": 5.73, "highest_plasma_frequency_eV": 7.59, "resistivity_times_mean_free_path_along_best_axis_1e-16_ohm_m2": 7.15, "resistivity_times_mean_free_path_along_worst_axis_1e-16_ohm_m2": 11.5}, "ground_state": {"method": "r²SCAN", "program": "dft", "energy_above_hull_meV_per_atom": 23, "magnetic_order": "none"}, "notes_on_the_results": {"notes": ["The plasma frequency is 7.59 eV along a, 7.50 along c and 5.73 along b, with a root mean square of 7.00. On their own k-mesh, these sums have 0.51 states per eV and atom at the Fermi level.", "The resistivity times λ is 7.15 × 10⁻¹⁶ Ω m² along a, 7.47 along c and 11.5 along b, with a harmonic mean of 8.32."]}, "run_times": {"this_property": ["r²SCAN single point with band energies, 8 runs (10 atoms, 405 k-points): from 11 s (bands at 96 k-points) to 32 s (bands at 567 k-points) on 16 vCPUs (AMD EPYC), summing to 2.6 min.", "BoltzTraP2, band interpolation and Boltzmann transport, 4 runs (10 atoms): from 15 s (10 bands, 96 irreducible k-points) to 35 s (12 bands, 1,480 irreducible k-points) on 4 vCPUs (AMD EPYC), summing to 86 s.", "Together these used 47 vCPU-minutes."]}}